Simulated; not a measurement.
{"formula": "Mg7Bi", "space_group": "P-6m2", "property": "optical response and colour of a metal", "method": {"name": "r²SCAN", "program": "dft", "known_error": "In our tests on 21 metals, its reflectance near 633 nm missed the measured one by 4 percentage points in the median, but by 19 to 28 in copper, TiN and AuAl₂, and in an earlier test by 38 in VN."}, "notes": ["The spectrum is that of independent particles, without local fields or spin–orbit coupling. The free electrons' damping isn't calculated, but taken as 0.1 eV. The transitions between bands are smeared by 0.1 eV, and their lifetimes, which would smooth peaks and dips, are left out.", "A reflectance is a flat surface's at normal incidence, and the colour is that of its mirror reflection in daylight. They and ε are means over polarisations. The film is free-standing and has that mean ε, and the sunlight is AM1.5G. The sphere is far smaller than the wavelength, and a value for a range is a mean over photon energy.", "The lowest plasmon is taken as the first energy at which ε₁ rises through zero with an ε₂ under 2, or under 5 if that zero is sharp. The strongest peak of energy loss can lie far higher. Over 8 eV ε₁ often grazes zero, so the plasmon can be many eV wide, and another zero could have counted. Its energy hasn't been tested against measurement."], "values": {"unscreened_plasma_energy_of_free_electrons_eV": 5.18, "least_unscreened_plasma_energy_over_polarisations_eV": 4.65, "polarisation_of_plasmon_and_onset": "along c", "lowest_plasmon_eV": 11.39, "interband_onset_eV": null, "reflectance_percent": {"450 nm": 83, "550 nm": 84, "633 nm": 81, "650 nm": 81}, "permittivity_at_633_nm": {"ε1": -31, "ε2": 26}, "interband_ε2": {"0.5 eV": 112, "0.75 eV": 104, "1 eV": 71, "1.25 eV": 53, "1.5 eV": 42, "2 eV": 24, "3 eV": 6.3, "5 eV": 1.3}, "plasmonic_quality_−ε1/ε2_at_633_nm": 1.2, "colour_CIELAB": {"L*": 93, "a*": -1, "b*": 0, "C*": 1}, "sunlight_absorbed_by_an_opaque_piece_percent": 19, "daylight_through_a_10_nm_film_percent": 16, "width_of_hyperbolic_range_eV": 0.0, "absorption_of_a_small_sphere_in_water_um2_per_um3": {"400 to 700 nm": 7.3, "700 to 1350 nm": 2.1}, "mean_interband_ε2_from_800_to_2500_nm": 75}, "structure": {"cell": {"a": 6.429, "c": 5.224}, "sites": [["Mg", "1a", 0, 0, 0], ["Mg", "3j", 0.5053, 0.4947, 0], ["Mg", "3k", 0.8342, 0.1658, 0.5], ["Bi", "1d", "1/3", "2/3", 0.5]], "relaxed_in": "r²SCAN", "starting_structure": "a calculated one from the Materials Project"}, "ground_state": {"method": "r²SCAN", "program": "dft", "energy_above_hull_meV_per_atom": 67, "magnetic_order": "none"}, "notes_on_the_results": {"notes": ["The free electrons' plasma energy is 5.18 eV (4.6 across c and 6.1 along c). The plasmon is given for light polarised along c, where the crystal conducts best. With the transitions between bands, the lowest plasmon lies at 11.39 eV, where that polarisation's ε₁ rises through zero and ε₂, with the free electrons' part, is 0.13.", "For light polarised along c, the ε₂ of the transitions between bands is already over 1 at 0.3 eV, the lowest energy that is looked at, so no onset is given. A clear window, in which it stays under 1 just above the plasmon, is looked for only where the plasmon lies under 5 eV.", "At 633 nm, depending on the polarisation, it reflects 80% across c and 84% along c, a contrast of 3 points by the unrounded values.", "The absorption of a small sphere of it in water has no strong, clear peak between 0.5 and 5 eV, but rises to 193 μm² per μm³ by 5 eV. The sphere's plasmon needs ε₁ near −3.5 and a small ε₂."]}, "run_times": {"this_property": ["r²SCAN single point with independent-particle optics (8 atoms, 441 k-points, 100 bands, k·p interpolation between the k-points): 1.7 min on 4 vCPUs (Intel Xeon)."]}}